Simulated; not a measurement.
{"formula": "LaAgAu2Al2", "space_group": "P-3m1", "property": "optical response and colour of a metal", "method": {"name": "r²SCAN", "program": "dft", "known_error": "In our tests on 21 metals, its reflectance near 633 nm missed the measured one by 4 percentage points in the median, but by 19 to 28 in copper, TiN and AuAl₂, and in an earlier test by 38 in VN."}, "notes": ["The spectrum is that of independent particles, without local fields or spin–orbit coupling. The free electrons' damping isn't calculated, but taken as 0.1 eV. The transitions between bands are smeared by 0.1 eV, and their lifetimes, which would smooth peaks and dips, are left out.", "A reflectance is a flat surface's at normal incidence, and the colour is that of its mirror reflection in daylight. They and ε are means over polarisations. The film is free-standing and has that mean ε, and the sunlight is AM1.5G. The sphere is far smaller than the wavelength, and a value for a range is a mean over photon energy.", "r²SCAN puts the filled d bands of Au too high, so any transitions from them begin too low, in a true metal by some tenths of an eV. r²SCAN misplaces the f levels of La, so the transitions from or to them are unreliable.", "The lowest plasmon is taken as the first energy at which ε₁ rises through zero with an ε₂ under 2, or under 5 if that zero is sharp. The strongest peak of energy loss can lie far higher. Over 8 eV ε₁ often grazes zero, so the plasmon can be many eV wide, and another zero could have counted. Its energy hasn't been tested against measurement."], "values": {"unscreened_plasma_energy_of_free_electrons_eV": 5.13, "least_unscreened_plasma_energy_over_polarisations_eV": 3.18, "polarisation_of_plasmon_and_onset": "across c", "lowest_plasmon_eV": 11.85, "interband_onset_eV": null, "reflectance_percent": {"450 nm": 48, "550 nm": 51, "633 nm": 59, "650 nm": 61}, "permittivity_at_633_nm": {"ε1": -4.8, "ε2": 16}, "interband_ε2": {"0.5 eV": 46, "0.75 eV": 50, "1 eV": 25, "1.25 eV": 19, "1.5 eV": 19, "2 eV": 15, "3 eV": 11, "5 eV": 7.3}, "plasmonic_quality_−ε1/ε2_at_633_nm": 0.3, "colour_CIELAB": {"L*": 77, "a*": 4, "b*": 4, "C*": 6}, "sunlight_absorbed_by_an_opaque_piece_percent": 37, "daylight_through_a_10_nm_film_percent": 31, "width_of_hyperbolic_range_eV": 0.0, "absorption_of_a_small_sphere_in_water_um2_per_um3": {"400 to 700 nm": 21, "700 to 1350 nm": 5.0}, "mean_interband_ε2_from_800_to_2500_nm": 31}, "structure": {"cell": {"a": 4.428, "c": 7.26}, "sites": [["La", "1a", 0, 0, 0], ["Ag", "1b", 0, 0, 0.5], ["Au", "2d", "1/3", "2/3", 0.2811], ["Al", "2d", "1/3", "2/3", 0.6626]], "relaxed_in": "r²SCAN", "starting_structure": "a calculated one from the Alexandria database"}, "ground_state": {"method": "r²SCAN", "program": "dft", "energy_above_hull_meV_per_atom": 68, "magnetic_order": "none"}, "notes_on_the_results": {"notes": ["The free electrons' plasma energy is 5.13 eV (5.9 across c and 3.2 along c). The plasmon is given for light polarised across c, where the crystal conducts best. That polarisation's ε₁ first rises through zero at 2.52 eV, but with an ε₂ of 11 that is too damped to count as a plasmon. The lowest zero that is sharp, or has little loss, is the plasmon at 11.85 eV.", "For light polarised across c, the ε₂ of the transitions between bands is already over 1 at 0.3 eV, the lowest energy that is looked at, so no onset is given. A clear window, in which it stays under 1 just above the plasmon, is looked for only where the plasmon lies under 5 eV.", "At 633 nm, depending on the polarisation, it reflects 59% across c and 61% along c, a contrast of 2 points.", "The absorption of a small sphere of it in water has no strong, clear peak between 0.5 and 5 eV, but rises to 67 μm² per μm³ by 5 eV. The sphere's plasmon needs ε₁ near −3.5 and a small ε₂.", "From 3.65 eV to 4.89 eV, ε₁ is negative for one polarisation and positive for another, and that is the widest of several such stretches. But to count as hyperbolic it has to be larger in size than ε₂ in both, and no such range is 0.05 eV wide. Within that stretch it comes nearest at 3.86 eV, where ε is −2.0 + 8.2i across c and 1.5 + 6.3i along c."]}, "run_times": {"this_property": ["r²SCAN single point with independent-particle optics (6 atoms, 576 k-points, 87 bands, k·p interpolation between the k-points): 56 s on 4 vCPUs (AMD EPYC)."]}}